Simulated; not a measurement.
{"step": "PtF* + H* → Pt* + HF*", "face": "Pt(111)", "about": "Part of a network of reactions for the thermal atomic layer deposition of Pt on itself. The slab was cut from the crystal at rev-vdW-DF2's lattice (a = 3.954 Å), and is 6.8 Å thick, with its lowest 50% of atoms held. In rev-vdW-DF2's tests of this slab with Cl, CO and an adatom, a finer k-mesh than the energies' moved an energy of adsorption by up to 0.02 eV (1.5%), a wider cell (where the site was the same) by 0.03 eV (1.7%), and more held layers by 0.04 eV (2.7%), where the percentages are of those energies' mean size.", "method": "Plane-wave PAW DFT in our DFT code. rev-vdW-DF2 made the structures and vibrations, from starts that learned potentials proposed, and r²SCAN+rVV10, optB88-vdW and RPBE are single points on those structures. optB88-vdW is close kin to rev-vdW-DF2, so their agreement shows little, and RPBE has no dispersion, so it binds large fragments too weakly. A star marks what is adsorbed. Each fragment is alone in its cell on a clean face, where a film that grows is crowded and rough. Energies are electronic, with no zero-point energy unless they say so. The slab is Pt76, with its lowest 38 atoms held, in a cell of 1.29 nm² by 25 Å, with a dipole correction. Its k-mesh is 2×2 shifted for structures and 3×3 shifted for energies, which are extrapolated from a Gaussian smearing of 0.2 eV. Each energy had a search for lower electronic states. rev-vdW-DF2's also tested for a magnet, and the other methods have spin only where it found one. Wavenumbers are with the slab held still, so by the reduced mass the stretch of a bond to one of its atoms is too low, by up to about half where that atom is much the lighter. Reactants and products are each at their lowest found, and apart, from runs that aren't among those timed here. Atoms count as bonded within 1.22 times the sum of their covalent radii plus 0.1 Å, and hollows of different stacking aren't told apart.", "search": "The learned potential PET-MAD began 18 scans and 40 guesses with the bonds half made, and refined the lowest, which it also tried at 24 other places. Another learned potential climbed from 32 copies of the lowest tops. DFT tried 2 of the lowest paths, and a lower one may exist. Moves between sites and conformers are taken to be faster than the step. One calculator jumped between all these structures, which is the likely cause of any warning on its trajectory's energy.", "known_errors": ["Against 15 barriers of small molecules on Ru, Rh, Ir and NiAl, derived from measurements (three are those of functionals that match molecular beams, one of them RPBE), the mean absolute error was 0.41 eV (46% of the mean size) in rev-vdW-DF2, 0.50 (55%) in r²SCAN+rVV10, 0.35 (39%) in optB88-vdW and 0.16 (18%) in RPBE. On average rev-vdW-DF2 put the 7 from the gas 0.56 eV (77%) too low, the 5 splittings on the surface 0.29 eV (31%) too low and the 3 recombinations 0.28 eV (22%) too high. In rev-vdW-DF2, 29 differences between them of over 0.2 eV (0.87 on average) were 58% off, and 86% had the right sign. So rev-vdW-DF2 missed our pass mark (0.2 eV and 25%, with differences under 50% off and 85% right in sign). RPBE met it. Trends between faces are barely tested. No measured case had a halogen, a precursor or a large ligand, or was on Mo or a silicide.", "In all 26 whole reactions that were checked against tabulated enthalpies (of metal halides, carbonyls and RuO₄), all four methods put the way from the gaseous precursor to the film too far uphill, by a mean 1.6 to 1.9 eV a molecule (47% to 57% of the mean size). Their spread doesn't show this error, and how it's shared among the steps is unknown.", "A random 162 steps were searched again on PET-MAD alone, about three times as hard and from another seed. In rev-vdW-DF2 its top was over 0.1 eV lower (about 14% of a typical barrier) in 24, and that much higher in 11. Only 10 of the lower ones were converged saddles that lead to the products, and those were at most 0.5 eV lower.", "As a test of the program alone, VASP made r²SCAN+rVV10 single points on the same structures for 1099 steps of smaller fragments without spin. Its barriers differed from our DFT code's by a mean 0.004 eV (0.6% of their mean size), and by at most 0.03."], "outcome": "The top is a saddle that was converged on DFT's forces, with a negative curvature along its mode. DFT relaxations from its two sides gave the structures before and after it. Those could stop at 0.05 eV/Å, so either may be a shelf and no true minimum. It's the highest point of a path of several stages, not all of which DFT followed.", "top_above_the_reactants_eV": {"rev-vdW-DF2": 0.51, "r²SCAN+rVV10": 0.56, "optB88-vdW": 0.44, "RPBE": 0.6, "range": "0.16 eV, 30% of their mean size (0.12 eV without RPBE)"}, "reaction_energy_eV": {"rev-vdW-DF2": 0.43, "r²SCAN+rVV10": 0.52, "optB88-vdW": 0.38, "RPBE": 0.33, "range": "0.19 eV, 46% of their mean size (0.14 eV without RPBE)", "signs": "agree"}, "rates": {"about": "By transition-state theory, at kT/h over the highest in free energy of the top and the two sides, with no tunnelling, diffusion or count of equivalent paths. Where two fragments meet, a constant is per site, and is to be multiplied by both coverages. The adsorbate's atoms vibrate harmonically on a rigid slab, with imaginary modes and those under 50 cm⁻¹ raised to that, which understates the entropy of what is loosely bound.", "°C": [200, 300, 400], "forward": {"rev-vdW-DF2_zero_point_change_to_the_top_eV": -0.01, "rev-vdW-DF2_prefactor_over_the_top_at_300_°C_per_s": "1.3e+12", "log10_rate_constant_per_s": {"rev-vdW-DF2": [6.8, 7.7, 8.4], "r²SCAN+rVV10": [6.2, 7.2, 8.0], "optB88-vdW": [7.4, 8.2, 8.8], "RPBE": [5.8, 6.9, 7.7], "range": [1.6, 1.3, 1.1], "range_without_RPBE": [1.2, 1.0, 0.8]}}, "backward": {"rev-vdW-DF2_zero_point_change_to_the_top_eV": -0.07, "rev-vdW-DF2_prefactor_over_the_top_at_300_°C_per_s": "2.6e+10", "log10_rate_constant_per_s": {"rev-vdW-DF2": [10.5, 10.4, 10.3], "r²SCAN+rVV10": [10.9, 10.7, 10.6], "optB88-vdW": [10.6, 10.5, 10.4], "RPBE": [8.4, 8.7, 8.9], "range": [2.5, 2.0, 1.7], "range_without_RPBE": [0.4, 0.3, 0.3]}}}, "in_rev-vdW-DF2": {"apart": {"PtF*": "Pt to 3 Pt", "H*": "H to 3 Pt", "Pt*": "Pt to 3 Pt", "HF*": "no bond to the slab"}, "along_the_path": {"before": {"eV_against_the_top_on_the_structures_mesh": -0.48, "parting_Pt1–F2_Å": 1.9, "forming_F2–H3_Å": 4.04, "bonded": "Pt to 3 Pt; H to 1 Pt"}, "top": {"eV_against_the_top_on_the_structures_mesh": 0.0, "parting_Pt1–F2_Å": 2.07, "forming_F2–H3_Å": 1.43, "bonded": "Pt to 3 Pt; H to 1 Pt"}, "after": {"eV_against_the_top_on_the_structures_mesh": -0.33, "parting_Pt1–F2_Å": 2.42, "forming_F2–H3_Å": 0.97, "bonded": "Pt to 3 Pt"}}, "at_the_top": {"bonds_to_the_slab_Å": {"Pt1–Pt(s)": [2.55, 2.55, 2.57], "H3–Pt(s)": [1.67]}, "own_bonds_Å": {"Pt1–F2": 2.07}, "bader_charge_e": 0.0, "bader_charges_e": {"Pt1": 0.28, "F2": -0.57, "H3": 0.29}, "work_function_eV": {"clean": 5.95, "with_it": 6.07}, "d_band_centre_of_the_bonded_atoms_when_clean_eV": -2.18, "largest_move_of_a_slab_atom_Å": 0.16, "wavenumbers_cm-1": "372i 79 87 110 144 364 591 633 1159", "structure_Å": "Pt1 0.00 0.00 1.90; F2 0.72 1.65 2.92; H3 1.05 2.41 1.76; Pt(s) -0.73 -1.69 0.10; Pt(s) -1.10 1.25 -0.03; Pt(s) 1.67 0.04 -0.03; Pt(s) 1.23 2.83 0.15"}}, "run_times": ["a search for a fragment's poses with the learned potential PET-MAD (78 atoms): 123 s on 16 vCPUs (Intel Xeon).", "a search for a step's saddles with the learned potential PET-MAD (79 atoms): 1,025 s on 16 vCPUs (AMD EPYC).", "rev-vdW-DF2 search for a saddle and its ends in our DFT code, with the learned potential PET-MAD choosing the steps (79 atoms): 2,905 s on 16 vCPUs (Intel Xeon).", "rev-vdW-DF2 relaxation of a slab in our DFT code (76 atoms): 85 s on 16 vCPUs (Intel Xeon).", "rev-vdW-DF2 single point on a slab in our DFT code, with a search for lower electronic states, 3 runs (76 to 79 atoms): 26 to 1,204 s each on 16 vCPUs (AMD EPYC, Intel Xeon).", "r²SCAN+rVV10 single point on a slab in our DFT code, with a search for lower electronic states, 2 runs (76 to 79 atoms): 201 to 336 s each on 16 vCPUs (AMD EPYC).", "optB88-vdW single point on a slab in our DFT code, with a search for lower electronic states, 2 runs (76 to 79 atoms): 68 to 106 s each on 16 vCPUs (AMD EPYC).", "RPBE single point on a slab in our DFT code, with a search for lower electronic states, 2 runs (76 to 79 atoms): 52 to 88 s each on 16 vCPUs (AMD EPYC, Intel Xeon).", "searches for saddles and their ends with a learned potential, and not DFT (79 atoms): 14 s on one shared H100.", "rev-vdW-DF2 force constants of an adsorbate by finite differences in our DFT code (79 atoms): 763 s on 16 vCPUs (Intel Xeon)."]}